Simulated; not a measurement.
{"formula": "Li3LaY2Se6", "space_group": "C2/m", "property": "Bader charges", "method": {"name": "r²SCAN, with Bader's analysis of the density", "program": "our DFT code", "known_error": "In our tests on over 100 crystals, our DFT code's and VASP's mean charges of an element differed by 0.01 e in the median, and by about 0.3 e at most, in perchlorates, where our DFT code's match a calculation with all the electrons."}, "notes": ["A Bader charge is not an oxidation state: in a salt it's usually smaller, and in an alloy it also counts how the atoms share the space.", "Our own script averages the atoms' charges, and gives any maximum of the density on a bond between two like atoms of a non-metal or metalloid to those atoms.", "The remaining notes are on the crystal's structure and ground state.", "The gap in r²SCAN is typically 20 to 30% too narrow, by our tests."], "structure": {"cell": {"a": 7.177, "b": 12.445, "c": 6.925, "beta": 110.05}, "sites": [["Li", "2a", 0, 0, 0], ["Li", "4g", 0, 0.3275, 0], ["La", "2d", 0, 0.5, 0.5], ["Y", "4h", 0, 0.1663, 0.5], ["Se", "4i", 0.2386, 0, 0.7555], ["Se", "8j", 0.2434, 0.1729, 0.2469]], "relaxed_in": "r²SCAN", "starting_structure": "a calculated one from the Alexandria database"}, "values": {"mean_charges_e": {"Li": 0.91, "La": 1.84, "Y": 1.96, "Se": -1.42}, "mean_basin_volumes_Å3": {"Li": 4.2, "La": 21.4, "Y": 15.1, "Se": 37.7}}, "ground_state": {"method": "r²SCAN", "program": "our DFT code", "energy_above_hull_meV_per_atom": 16, "magnetic_order": "none"}, "run_times": {"this_property": ["Our DFT code, r²SCAN single point with Bader charges (12 atoms, 135 k-points): 53 s on 4 vCPUs (Intel Xeon)."]}}